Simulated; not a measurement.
{"material": "amorphous SiO₂/largely crystalline HfO₂ with an oxide layer of 50% Bi and 50% Zr", "family": "dipole layers between amorphous silica and largely crystalline hafnia", "design": {"dopant": "Bi", "codopant": "Zr", "share": 50}, "added_cations_1e14_per_cm2": {"Bi": 3.63, "Zr": 3.63}, "method": "Learned potentials made this structure. NEP89 quenched the two films, and PET-MAD relaxed them, and then, with every mass set to 25 u, melted the middle of the stack at 5000 K, held it at 3200 K for 4.5 ps, cooled it to 1400 K in 9 ps and then to 100 K, and relaxed it. r²SCAN at 500 eV (PAW, Γ point, dipole correction) then relaxed it for up to 12 steps, towards 0.12 eV/Å. Atoms tagged 0 stayed where the potentials put them, and those tagged 2 moved as one body. The undoped stacks' and crystalline oxides' values were calculated beforehand in the DFT code, with the same PAW files. A threshold shift is the vacuum step of a blank, which is the same stack with a layer of HfO₂, less this stack's.", "check_against_measurements": "This method missed its check: for six elements, differences between mean shifts were 0.32 V off, where 0.25 was allowed and predicting no change gives 0.44. That supports a large change's direction, and not its size. The other quantities are unchecked. No measured shift was compared for Bi. No measured shift was compared for Zr.", "limits": "There is no silicon channel, gate metal or fixed charge, and the layer was put at the interface by hand. The potentials have no explicit long-range electrostatics. PET-MAD's energies favour large dipoles more than r²SCAN's do, so it probably exaggerates differences between layers. The slab's free faces can set its gap. The melt's height is fixed by an assumed volume for each oxide, which the added thickness mostly repeats.", "note": "This is one small glass. Its step scatters from glass to glass by 0.6 to 1.2 V, depending on the layer, so only the mean of many is a prediction. A state's shares are as the DFT code divides it among the atoms, and another division would give other shares.", "zero_of_the_shifts": "The blank only adds HfO₂ to HfO₂, which should shift nothing, yet its vacuum step lies 0.26 ± 0.05 V from that of the stack with no layer, for an unknown cause. So the zero of these shifts is unsure by about that much, and those from the blank were mostly more negative than the measured ones.", "threshold_shift_of_all_cells_V": {"mean": -0.333, "standard_error": 0.068, "cells": 127, "mean_from_the_stack_with_no_layer": -0.069}, "r2SCAN": {"vacuum_step_hafnia_less_silica_eV": -0.774, "slab_gap_eV": 3.83, "highest_filled_state_shares": {"O": 0.83, "Si": 0.01, "Hf": 0.01, "Bi": 0.13, "Zr": 0.01}, "lowest_empty_state_shares": {"O": 0.52, "Si": 0.45, "Hf": 0.0, "Bi": 0.02, "Zr": 0.0}, "threshold_shift_V": -1.154, "largest_force_left_eV_per_angstrom": 0.115, "dopants": {"Bi": {"effective_coordination_number": 3.83, "oxygen_bond_angstrom": 2.196, "share_of_its_oxygens_on_Si": 0.44, "share_of_its_oxygens_on_Hf": 0.5}, "Zr": {"effective_coordination_number": 4.79, "oxygen_bond_angstrom": 2.063, "share_of_its_oxygens_on_Si": 0.35, "share_of_its_oxygens_on_Hf": 0.55}}, "Si_O_Si_bridges": 41, "oxygens_on_one_Si": 13, "O_O_bonds": 0}, "structure_from_the_learned_potentials": {"cell_angstrom": [10.5, 10.5, 29.0], "elements": "O O O O Si O O Si Si Si O O Si O O O O Si Si O O O O O Si Si O Si O O O O O Si Si Si O Si Si Si Si O O O O O O Si O O O O O O O O O O Si Si Si O O Si O O Si O O O Si O O O O O Hf O O Hf O O O O Hf O O O O O O O Hf O Hf O Hf O O Hf O O Hf Hf Hf Hf O Hf Hf O O Hf O O Hf O O O O O O Hf Hf O Hf O O O O O Hf Hf Hf O O Hf O Hf O O Hf O O O O Bi O Zr O O O Zr O O Bi Zr O Zr O Bi O Bi O O O O", "tags": "1011010000011000100100010110010101111111100011011001010111101110100100012111122221221221111122111222111211122112121221212111211212122222122112221111111111111111111111", "positions_angstrom": [[4.152, 7.299, 14.323], [8.428, 9.501, 7.205], [1.11, 2.533, 9.433], [0.584, 4.226, 12.855], [6.46, 1.243, 5.728], [5.834, 1.904, 14.574], [7.334, 5.438, 5.445], [0.918, 10.482, 6.242], [5.293, 10.36, 7.973], [8.407, 6.592, 5.904], [3.147, 2.494, 5.811], [2.073, 6.344, 13.11], [7.178, 8.444, 10.929], [2.041, 4.934, 5.781], [6.105, 4.55, 7.695], [6.341, 0.931, 7.321], [5.262, 0.149, 9.565], [0.314, 2.493, 8.055], [7.405, 8.448, 7.9], [2.086, 10.209, 9.72], [0.814, 1.424, 6.965], [8.409, 8.034, 5.073], [5.873, 8.886, 7.512], [4.638, 5.294, 9.827], [0.693, 5.272, 6.649], [5.923, 1.476, 10.302], [3.449, 0.976, 13.175], [3.574, 0.929, 5.856], [9.287, 2.164, 8.448], [5.307, 2.738, 9.462], [3.861, 0.274, 7.332], [3.016, 3.884, 12.283], [2.281, 0.068, 5.344], [0.858, 9.44, 9.085], [2.545, 7.552, 14.081], [9.567, 4.293, 13.438], [0.484, 10.163, 17.295], [0.713, 6.341, 9.492], [8.84, 0.882, 9.257], [8.55, 5.905, 10.94], [2.152, 0.041, 13.45], [7.872, 6.982, 7.396], [10.147, 10.115, 5.294], [5.003, 0.852, 5.058], [7.048, 9.755, 11.783], [0.71, 7.959, 9.686], [0.218, 3.897, 7.314], [5.675, 6.012, 10.838], [1.645, 0.183, 14.963], [9.927, 5.966, 5.878], [1.153, 6.205, 7.877], [5.77, 7.634, 10.686], [7.592, 0.254, 5.068], [2.468, 8.954, 13.233], [3.555, 4.084, 7.822], [7.546, 1.254, 10.034], [4.679, 4.711, 14.608], [7.114, 5.413, 10.356], [1.849, 5.014, 12.197], [6.264, 4.364, 6.063], [5.205, 6.082, 13.971], [9.949, 10.306, 9.518], [9.684, 5.82, 9.774], [4.898, 4.13, 8.735], [8.79, 5.023, 12.227], [6.743, 2.852, 5.613], [3.355, 4.049, 6.196], [1.602, 5.579, 10.639], [0.94, 9.397, 7.446], [4.732, 4.597, 5.508], [8.635, 9.6, 5.595], [7.663, 8.837, 9.418], [4.63, 9.572, 22.126], [5.812, 2.462, 18.114], [3.276, 9.628, 18.116], [7.416, 9.856, 14.515], [7.323, 9.665, 19.908], [7.399, 0.826, 23.886], [2.102, 9.57, 21.92], [0.859, 2.572, 23.508], [7.399, 7.828, 23.898], [8.484, 0.982, 16.277], [7.399, 4.321, 23.892], [4.956, 4.326, 23.935], [7.18, 2.592, 19.813], [4.956, 7.82, 23.937], [4.635, 2.574, 22.121], [8.292, 5.637, 18.037], [0.764, 0.716, 19.796], [9.04, 7.839, 16.311], [3.279, 4.267, 20.077], [8.616, 0.855, 20.252], [6.104, 2.573, 23.515], [9.878, 9.572, 22.129], [1.85, 6.221, 19.562], [6.677, 6.486, 14.476], [9.702, 0.857, 18.367], [4.957, 0.825, 23.937], [7.35, 6.081, 21.937], [6.103, 9.572, 23.518], [5.988, 7.934, 16.708], [8.182, 7.813, 20.281], [6.83, 2.162, 16.312], [0.854, 6.073, 23.511], [1.926, 2.503, 19.739], [2.056, 9.587, 19.774], [3.324, 0.804, 20.294], [3.516, 7.822, 22.406], [6.099, 6.073, 23.518], [0.868, 8.076, 19.119], [8.654, 4.336, 20.268], [8.763, 7.824, 22.42], [3.053, 2.639, 15.402], [7.349, 9.574, 21.933], [7.358, 5.992, 19.794], [4.633, 6.075, 22.118], [10.212, 4.326, 23.939], [5.615, 6.476, 18.984], [2.152, 7.826, 23.884], [8.382, 9.771, 18.221], [9.879, 6.076, 22.125], [9.869, 4.313, 18.529], [4.537, 7.904, 18.063], [0.448, 5.959, 17.899], [3.519, 4.324, 22.403], [8.849, 2.847, 13.584], [0.214, 2.395, 15.556], [2.106, 2.575, 21.92], [3.167, 7.836, 20.273], [2.153, 4.32, 23.877], [1.746, 1.594, 16.407], [3.521, 0.823, 22.403], [8.767, 4.325, 22.418], [10.212, 0.824, 23.938], [9.882, 2.576, 22.125], [0.858, 9.57, 23.51], [8.508, 2.628, 18.273], [8.77, 0.824, 22.415], [2.152, 0.821, 23.874], [7.088, 4.114, 16.18], [4.709, 0.684, 18.589], [2.103, 6.079, 21.924], [10.21, 7.821, 23.942], [7.355, 2.578, 21.931], [0.817, 4.366, 19.916], [2.376, 1.501, 10.789], [5.552, 9.208, 19.196], [4.134, 2.944, 13.844], [1.679, 7.676, 15.469], [9.416, 5.193, 14.788], [5.275, 5.763, 12.364], [0.399, 7.981, 17.006], [1.085, 0.651, 12.344], [3.132, 6.387, 18.051], [5.722, 10.396, 13.339], [7.38, 9.358, 16.384], [5.605, 1.646, 11.843], [7.934, 5.882, 15.883], [0.566, 2.578, 18.098], [4.626, 4.491, 18.399], [3.09, 2.022, 18.106], [9.652, 1.083, 14.348], [8.339, 7.438, 11.447], [5.89, 0.257, 16.928], [6.114, 4.271, 19.977], [6.084, 0.918, 20.076]]}, "structure_after_r2SCAN": {"cell_angstrom": [10.5, 10.5, 29.0], "elements": "O O O O Si O O Si Si Si O O Si O O O O Si Si O O O O O Si Si O Si O O O O O Si Si Si O Si Si Si Si O O O O O O Si O O O O O O O O O O Si Si Si O O Si O O Si O O O Si O O O O O Hf O O Hf O O O O Hf O O O O O O O Hf O Hf O Hf O O Hf O O Hf Hf Hf Hf O Hf Hf O O Hf O O Hf O O O O O O Hf Hf O Hf O O O O O Hf Hf Hf O O Hf O Hf O O Hf O O O O Bi O Zr O O O Zr O O Bi Zr O Zr O Bi O Bi O O O O", "tags": "1011010000011000100100010110010101111111100011011001010111101110100100012111122221221221111122111222111211122112121221212111211212122222122112221111111111111111111111", "positions_angstrom": [[4.253, 7.067, 14.261], [8.428, 9.501, 7.205], [1.109, 2.484, 9.431], [0.647, 4.003, 12.605], [6.46, 1.243, 5.728], [6.058, 1.694, 14.418], [7.334, 5.438, 5.445], [0.918, 10.482, 6.242], [5.293, 10.36, 7.973], [8.407, 6.592, 5.904], [3.147, 2.494, 5.811], [2.158, 6.085, 13.056], [7.241, 8.396, 10.941], [2.041, 4.934, 5.781], [6.105, 4.55, 7.695], [6.341, 0.931, 7.321], [5.271, 0.161, 9.564], [0.314, 2.493, 8.055], [7.405, 8.448, 7.9], [2.143, 10.132, 9.664], [0.814, 1.424, 6.965], [8.409, 8.034, 5.073], [5.873, 8.886, 7.512], [4.65, 5.34, 9.773], [0.693, 5.272, 6.649], [5.935, 1.489, 10.296], [3.587, 0.703, 12.938], [3.574, 0.929, 5.856], [9.287, 2.164, 8.448], [5.304, 2.745, 9.458], [3.861, 0.274, 7.332], [3.112, 3.709, 12.105], [2.281, 0.068, 5.344], [0.866, 9.411, 9.082], [2.662, 7.327, 13.953], [9.666, 4.083, 13.264], [0.75, 9.947, 17.153], [0.735, 6.321, 9.481], [8.88, 0.909, 9.307], [8.58, 5.848, 10.913], [2.298, -0.223, 13.27], [7.872, 6.982, 7.396], [10.147, 10.115, 5.294], [5.003, 0.852, 5.058], [7.132, 9.76, 11.721], [0.699, 7.936, 9.694], [0.218, 3.897, 7.314], [5.711, 5.991, 10.798], [1.858, -0.102, 14.807], [9.927, 5.966, 5.878], [1.153, 6.205, 7.877], [5.805, 7.617, 10.776], [7.592, 0.254, 5.068], [2.585, 8.686, 13.04], [3.555, 4.084, 7.822], [7.555, 1.261, 10.037], [4.82, 4.454, 14.486], [7.144, 5.414, 10.285], [1.933, 4.832, 12.054], [6.264, 4.364, 6.063], [5.308, 5.861, 13.892], [9.97, 10.304, 9.529], [9.714, 5.79, 9.754], [4.898, 4.13, 8.735], [8.814, 4.879, 12.141], [6.743, 2.852, 5.613], [3.355, 4.049, 6.196], [1.666, 5.516, 10.555], [0.94, 9.397, 7.446], [4.732, 4.597, 5.508], [8.635, 9.6, 5.595], [7.694, 8.758, 9.422], [4.959, 9.389, 21.891], [6.059, 2.281, 17.931], [3.536, 9.447, 17.892], [7.638, 9.594, 14.345], [7.598, 9.48, 19.69], [7.728, 0.643, 23.651], [2.43, 9.387, 21.685], [1.188, 2.39, 23.273], [7.727, 7.645, 23.662], [8.719, 0.774, 16.057], [7.727, 4.138, 23.657], [5.284, 4.143, 23.699], [7.462, 2.414, 19.598], [5.284, 7.637, 23.702], [4.963, 2.392, 21.886], [8.558, 5.423, 17.812], [1.055, 0.558, 19.6], [9.22, 7.627, 16.148], [3.599, 4.059, 19.847], [8.915, 0.672, 20.026], [6.432, 2.39, 23.28], [10.206, 9.389, 21.894], [2.128, 6.04, 19.36], [6.795, 6.273, 14.339], [9.981, 0.682, 18.182], [5.285, 0.642, 23.702], [7.678, 5.898, 21.702], [6.431, 9.389, 23.283], [6.215, 7.748, 16.539], [8.479, 7.631, 20.042], [7.083, 1.97, 16.142], [1.182, 5.89, 23.276], [2.229, 2.327, 19.502], [2.322, 9.416, 19.549], [3.622, 0.623, 20.064], [3.844, 7.64, 22.17], [6.427, 5.891, 23.283], [1.129, 7.883, 18.98], [8.965, 4.153, 20.034], [9.091, 7.641, 22.184], [3.3, 2.32, 15.107], [7.677, 9.391, 21.698], [7.654, 5.813, 19.572], [4.961, 5.892, 21.883], [10.54, 4.144, 23.704], [5.904, 6.306, 18.798], [2.481, 7.643, 23.649], [8.664, 9.591, 18.013], [10.207, 5.893, 21.89], [10.16, 4.12, 18.301], [4.771, 7.72, 17.909], [0.7, 5.798, 17.725], [3.847, 4.141, 22.168], [8.97, 2.629, 13.406], [0.462, 2.16, 15.295], [2.434, 2.392, 21.685], [3.49, 7.665, 20.02], [2.481, 4.137, 23.642], [1.989, 1.367, 16.17], [3.849, 0.64, 22.168], [9.095, 4.142, 22.182], [10.54, 0.641, 23.702], [10.21, 2.394, 21.89], [1.186, 9.387, 23.275], [8.763, 2.44, 18.029], [9.098, 0.641, 22.18], [2.48, 0.638, 23.639], [7.244, 3.936, 16.008], [4.982, 0.498, 18.384], [2.431, 5.896, 21.689], [10.538, 7.638, 23.706], [7.683, 2.396, 21.696], [1.121, 4.174, 19.678], [2.447, 1.418, 10.722], [5.822, 9.043, 18.991], [4.368, 2.734, 13.56], [1.806, 7.493, 15.331], [9.595, 4.954, 14.639], [5.316, 5.58, 12.283], [0.576, 7.796, 16.869], [1.186, 0.44, 12.24], [3.394, 6.18, 17.846], [5.863, 10.214, 13.359], [7.624, 9.143, 16.219], [5.619, 1.678, 11.832], [8.109, 5.684, 15.705], [0.832, 2.389, 17.863], [4.935, 4.326, 18.164], [3.351, 1.814, 17.86], [9.838, 0.864, 14.12], [8.377, 7.368, 11.475], [6.139, 0.083, 16.71], [6.414, 4.098, 19.758], [6.382, 0.734, 19.862]]}, "run_times": ["melt and quench of 2 cells with the learned potential PET-MAD, 64 runs (166 atoms): 2,964 to 5,564 s each on 4 vCPUs (AMD EPYC).", "r²SCAN relaxation, 128 runs (166 atoms): 110 to 725 s each on 16 vCPUs (AMD EPYC, Intel Xeon).", "HSE06 single point, 4 runs (166 atoms): 494 to 808 s each on 16 vCPUs (AMD EPYC, Intel Xeon)."]}